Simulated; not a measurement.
{"formula": "BiZr3F15", "space_group": "P-1", "property": "effective masses", "method": {"name": "r²SCAN without spin–orbit coupling or phonons, as the bare bands' conductivity masses, averaged over each edge's carriers at 300 K", "program": "The DFT code and BoltzTraP2 26.3.1"}, "notes": ["A carrier's mass is the harmonic mean over directions.", "The distance to the next band is the least at one k-point, among the states within 0.1 eV of the edge.", "A density-of-states mass gives the effective density of states at 300 K, and can lie under the conductivity mass where a band isn't parabolic.", "Spin–orbit coupling on its heavy atoms can change the masses markedly.", "Values are capped at 50 mₑ. A heavier mass is only rough, and the interpolation's noise can make it far too light.", "Coordinates of k are in the reciprocal axes of the conventional cell.", "The remaining notes are on the crystal's structure and ground state.", "Without spin–orbit coupling, the gap in r²SCAN of a compound of Pb, Bi or Po can be far wider than the real one, as it is in PbTe and Bi₂Te₃.", "With spin–orbit coupling a gap in r²SCAN is usually too narrow, so it needn't be nearer the real one than the gap without."], "caution": "Some of these results are doubtful; see the notes after them.", "structure": {"cell": {"a": 8.157, "b": 8.174, "c": 16.361, "alpha": 100.04, "beta": 99.96, "gamma": 99.88}, "sites": [["Bi", "2i", 0.1772, 0.3238, 0.3739], ["Bi", "2i", 0.3166, 0.7506, 0.0876], ["Zr", "2i", 0.1799, 0.3233, 0.8717], ["Zr", "2i", 0.2427, 0.2503, 0.1208], ["Zr", "2i", 0.2458, 0.8258, 0.3405], ["Zr", "2i", 0.2546, 0.2523, 0.6258], ["Zr", "2i", 0.257, 0.8219, 0.8366], ["Zr", "2i", 0.3264, 0.7561, 0.5876], ["F", "2i", 0.0019, 0.7785, 0.3881], ["F", "2i", 0.0127, 0.7712, 0.8886], ["F", "2i", 0.0289, 0.746, 0.2311], ["F", "2i", 0.0281, 0.6779, 0.0752], ["F", "2i", 0.054, 0.7616, 0.7387], ["F", "2i", 0.07, 0.6943, 0.5725], ["F", "2i", 0.143, 0.0319, 0.3361], ["F", "2i", 0.1592, 0.056, 0.8446], ["F", "2i", 0.1807, 0.5699, 0.3214], ["F", "2i", 0.1944, 0.5536, 0.8226], ["F", "2i", 0.2002, 0.9984, 0.1058], ["F", "2i", 0.2282, 0.2117, 0.5001], ["F", "2i", 0.2333, 0.229, 0.9951], ["F", "2i", 0.236, 0.9972, 0.6167], ["F", "2i", 0.2492, 0.5307, 0.9724], ["F", "2i", 0.2582, 0.5528, 0.4866], ["F", "2i", 0.2686, 0.5017, 0.6368], ["F", "2i", 0.278, 0.274, 0.7527], ["F", "2i", 0.2653, 0.5028, 0.1416], ["F", "2i", 0.2793, 0.2699, 0.2466], ["F", "2i", 0.3094, 0.8527, 0.4737], ["F", "2i", 0.3205, 0.8626, 0.9646], ["F", "2i", 0.3438, 0.83, 0.2365], ["F", "2i", 0.3519, 0.8046, 0.7191], ["F", "2i", 0.4367, 0.3542, 0.9034], ["F", "2i", 0.4562, 0.0207, 0.8596], ["F", "2i", 0.459, 0.0395, 0.3829], ["F", "2i", 0.4666, 0.3522, 0.4064], ["F", "2i", 0.4911, 0.7256, 0.3647], ["F", "2i", 0.4988, 0.7245, 0.8617]], "relaxed_in": "r²SCAN", "starting_structure": "a calculated one from the Materials Project"}, "values": {"electron_mass_mₑ": 11, "electron_masses_by_direction_mₑ": {"at 6° from b": 5.8, "at 16° from a": 16, "at 5° from the normal to the ab plane": 37}, "electron_density_of_states_mass_mₑ": 5.6, "effective_density_of_conduction_states_at_300_K_per_cm3": 3.3e+20, "conduction_bottom_at": "zone-boundary point k = (0.5, 0, −0.5)", "distance_to_the_next_conduction_band_eV": 0.0, "hole_mass_mₑ": 7.0, "hole_masses_by_direction_mₑ": {"at 15° from [1−10]": 4.1, "at 15° from [110]": 5.9, "at 2° from the normal to the ab plane": "over 50"}, "hole_density_of_states_mass_mₑ": 6.2, "effective_density_of_valence_states_at_300_K_per_cm3": 3.9e+20, "valence_top_at": "zone-boundary point k = (0.5, −0.5, 0)", "distance_to_the_next_valence_band_eV": 0.01}, "ground_state": {"method": "r²SCAN", "program": "dft", "energy_above_hull_meV_per_atom": 13, "magnetic_order": "none"}, "notes_on_the_results": {"notes": ["Holes, whose edge lies at the zone-boundary point k = (0.5, −0.5, 0): 4.06 mₑ at 15° from [1−10], 5.92 at 15° from [110] and 88 at 2° from the normal to the ab plane, with a harmonic mean of 7.04. Their density-of-states mass, with all bands and valleys, is 6.24 mₑ. At the edge's own wavevector, the next band lies 0.05 eV lower. Among the states within 0.1 eV of the edge, that vertical distance falls to about 0.01 eV.", "The remaining notes are on the crystal's structure and ground state.", "The ground state's band edges weren't searched for again with spin–orbit coupling, so its gap with that may be too wide."], "on_the_method": {"known_error": "We have no test on bands as narrow as its electrons' and holes', whose masses depend strongly on the functional, and whose real carriers often hop as small polarons."}}, "run_times": {"this_property": ["r²SCAN single point with band energies, 7 runs (76 atoms, 12 k-points): from 19 s (bands at 1 k-point) to 3.1 min (bands at 160 k-points) on 16 vCPUs (AMD EPYC), summing to 14 min.", "BoltzTraP2, band interpolation and Boltzmann transport (76 atoms, 18 bands, 198 irreducible k-points): 3 s on 4 vCPUs (Intel Xeon).", "Together these used 3.8 vCPU-hours."]}}